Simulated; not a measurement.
{"material": "amorphous Si₈₀B₂₀ oxynitride with 30% N", "nominal_atomic_percent": {"B": 7.54, "N": 18.69, "O": 43.61, "Si": 30.16}, "how_its_cells_were_made": "The learned potential PET-MAD-S 1.6 cooled 6 melts of about 100 atoms (starting temperature 4200 to 4500 K) at 120 K/ps, with its pressure corrected to DFT's, to 45% of their starting temperature, and then to 300 K in a few ps. VASP, in r²SCAN+rVV10 without spin, then relaxed each glass's atoms and volume at 0 K. Springs kept the hot anions from pairing. So fast a quench leaves more disorder than a real glass has, and the composition may really crystallise or unmix.", "caution": "Some of these results are doubtful; see the notes after them.", "cells": 6, "density": {"method": "The volume that VASP's r²SCAN+rVV10 gave after the learned potential's quench.", "known_error": "It was 4% from the measured density (root mean square) in 45 oxide glasses and dense films.", "g_per_cm3": 2.39}, "thermal_conductivity": {"method": "Calculated by the harmonic theory of Allen and Feldman, in r²SCAN+rVV10 without spin, by our plane-wave PAW DFT code. That relaxed each cell's atoms again at its volume, to 0.003 eV/Å, and found its force constants by perturbation theory, at 500 eV and Γ. They were interpolated to 4×4×4 wavevectors, with the long-ranged forces of the Born charges. A mode's diffusivity sums its couplings to the others by the heat flux, and we gave that sum's delta function a Gaussian's standard deviation of 1.7 to 1.8 meV, which is four spacings of the lower half of the modes. The modes have Bose–Einstein statistics, and the structure is frozen at every temperature. Anharmonicity, the long free paths of sound waves, any electrons' heat and a film's interfaces are left out.", "known_error": "It usually reads low, and it failed its check on films. For about 55 bulk oxide glasses at room temperature, it gave a median 0.8 of the measured value, and 0.65 to 1.1 for eight in ten. About a quarter of those were measured as diffusivities, which we multiplied by our own heat capacities. For 19 oxide and nitride films the median was 0.8 too, but that range was 0.5 to 1.6, and it predicted the changes between one laboratory's films no better than assuming none. In–Zn and In–Ga–Zn oxides read 0.45 to 0.75, and no oxide of Hf or Zr could be checked. Other temperatures are nearly unchecked, and the cold values can be much lower still, as Si₃N₄'s was at 100 K.", "numerical_tests": "In tests on three to fourteen oxide cells each, other k-points, a higher cutoff or HSE06 moved the value at 300 K by under 2%. Twice the atoms moved Al₂O₃'s by 2%, and SiO₂'s by −1 ± 8%. VASP's force constants, with our own sum, agreed within 3% in two cells.", "at_300_k_w_per_m_k": 0.956, "its_standard_error_over_the_cells": 0.02, "by_cell_at_300_k_w_per_m_k": {"1": 1.02, "2": 0.921, "3": 0.862, "4": 0.958, "5": 1.0, "6": 0.971}, "thermal_diffusivity_at_300_k_mm2_per_s": 0.541, "by_temperature_w_per_m_k": {"100 K": 0.418, "150 K": 0.616, "200 K": 0.763, "250 K": 0.872, "300 K": 0.956, "400 K": 1.07, "500 K": 1.15, "600 K": 1.2}}, "minimum_thermal_conductivity": {"method": "Cahill and Pohl's formula, for comparison, with the speeds of sound from Voigt's averages of VASP's r²SCAN+rVV10 elastic constants. For those a learned potential proposed how the ions follow a strain.", "known_error": "For about 75 oxides and nitrides, the value at 300 K was a median 1.0 times the measured one, and 0.7 to 1.6 for eight in ten. Such cells' Young's moduli average about a fifth under the measured ones, so the speeds are probably a tenth low.", "longitudinal_and_transverse_speeds_km_per_s": [7.17, 4.14], "at_300_k_w_per_m_k": 1.2, "at_high_temperature_w_per_m_k": 1.5}, "thermodynamics": {"method": "Our harmonic sums over the same r²SCAN+rVV10 modes of our DFT code, at constant volume.", "known_error": "They weren't checked against measurements. They leave out anharmonicity, expansion, the glass transition and the configurational entropy.", "heat_capacity_j_per_g_k": {"100 K": 0.23, "150 K": 0.383, "200 K": 0.518, "250 K": 0.636, "300 K": 0.738, "400 K": 0.895, "500 K": 1.0, "600 K": 1.08}, "vibrational_entropy_at_300_k_j_per_k_and_mole_of_atoms": 12.1, "zero_point_energy_mev_per_atom": 112.0}, "vibrations": {"method": "Our sums over the same harmonic r²SCAN+rVV10 modes and Allen–Feldman diffusivities of our DFT code, with the cells pooled. A participation ratio is 1 where all atoms share a mode's energy equally.", "known_error": "They weren't checked against measurements. In four cells of various glasses, VASP's wavenumbers agreed within about 5 cm⁻¹ (root mean square). So small a cell describes the lowest band poorly, and overstates a localised mode's participation ratio.", "columns": ["per cent of the modes", "their mean diffusivity in mm²/s", "per cent of the conductivity at 300 K", "their mean participation ratio at Γ", "per cent of the infrared intensity at Γ, by the Born charges of every cell"], "by_wavenumber_per_cm": {"0 to 100": [3.6, 1.079, 12.8, 0.38, 0.0], "100 to 200": [10.1, 0.773, 24.7, 0.45, 0.2], "200 to 300": [11.0, 0.651, 21.1, 0.46, 0.8], "300 to 400": [12.3, 0.537, 17.4, 0.48, 3.3], "400 to 500": [10.9, 0.402, 10.1, 0.45, 6.3], "500 to 600": [6.6, 0.332, 4.2, 0.4, 3.6], "600 to 700": [6.8, 0.321, 3.4, 0.29, 3.7], "700 to 800": [7.4, 0.29, 2.7, 0.33, 6.0], "800 to 900": [6.9, 0.19, 1.3, 0.26, 11.0], "900 to 1000": [6.7, 0.159, 0.8, 0.18, 16.9], "1000 to 1100": [6.3, 0.22, 0.8, 0.18, 21.0], "1100 to 1200": [5.4, 0.247, 0.6, 0.16, 11.2], "1200 to 1300": [2.7, 0.155, 0.1, 0.09, 4.5], "1300 to 1400": [1.8, 0.152, 0.1, 0.06, 5.9], "1400 to 1500": [0.9, 0.088, 0.0, 0.03, 2.9], "1500 to 1600": [0.2, 0.128, 0.0, 0.04, 0.9], "1700 to 1800": [0.1, 0.063, 0.0, 0.02, 0.7], "1900 to 2000": [0.1, 0.028, 0.0, 0.02, 0.7], "2000 to 2100": [0.1, 0.013, 0.0, 0.02, 0.2]}}, "dielectric_response": {"method": "Perturbation theory in r²SCAN+rVV10 by our DFT code, on a shifted 2×2×2 mesh, with the ions' part from the harmonic modes at Γ. One soft mode can dominate that part in a cell, so these are medians over every cell.", "known_error": "These weren't themselves checked against measurements. In 356 oxide cells both constants were a median 2% above those of a method in VASP, whose static constant erred by about 25% against measured oxides. That one was 1.6 to 1.8 times too high for five of nine films with much La or Zr, and only 0.4 to 0.6 of the four highest measured constants, those of Nb₂O₅, SrTa₂O₆, LaLuO₃ and a bismuth borate.", "electronic_dielectric_constant": 2.63, "static_dielectric_constant": 4.94, "mean_born_charges_e": {"B": 2.1, "N": -2.02, "O": -1.72, "Si": 3.21}}, "notes_on_the_results": {"caution": ["In these cells, as last relaxed in r²SCAN+rVV10 by our DFT code, boron has only two neighbours within 2 Å at 4 of 45 sites. The learned potential's fast quench often leaves such atoms, which a real glass needn't have. In r²SCAN+rVV10, cells with them typically have a harmonic mode at 1,800 to 2,100 cm⁻¹, which cells without them lack."]}, "run_times": ["r²SCAN+rVV10 relaxation, perturbation theory with a field and Allen–Feldman sums in our DFT code, 6 runs (98 to 101 atoms): 374 to 510 s each on 16 vCPUs (AMD EPYC)."]}